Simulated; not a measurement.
{"formula": "Fe5(PO4)4", "space_group": "P-1", "property": "Bader charges", "method": {"name": "r²SCAN+U (U = 2.5 eV on Fe), with Bader's analysis of the density", "program": "our DFT code", "known_error": "In our tests on over 100 crystals, our DFT code's and VASP's mean charges of an element differed by 0.01 e in the median, and by about 0.3 e at most, in perchlorates, where our DFT code's match a calculation with all the electrons."}, "notes": ["Sites are numbered by element in the order of the structure's list, and are given only where an element's atoms differ by 0.05 e or more.", "A Bader charge is not an oxidation state: in a salt it's usually smaller, and in an alloy it also counts how the atoms share the space.", "Our own script averages the atoms' charges, and gives any maximum of the density on a bond between two like atoms of a non-metal or metalloid to those atoms.", "The remaining notes are on the crystal's structure and ground state.", "In our tests on oxides, the gap in r²SCAN with a U missed measured ones by 0.5 eV on average, and was about as often too wide as too narrow.", "r²SCAN+U can choose the wrong magnetic order, or give one to a crystal that really has none."], "structure": {"cell": {"a": 5.126, "b": 7.943, "c": 8.26, "alpha": 111.87, "beta": 91.4, "gamma": 101.01}, "sites": [["Fe", "1a", 0, 0, 0], ["Fe", "2i", 0.1069, 0.2432, 0.7712], ["Fe", "2i", 0.3506, 0.5827, 0.3339], ["P", "2i", 0.1444, 0.2029, 0.4316], ["P", "2i", 0.3615, 0.6949, 0.9791], ["O", "2i", 0.0634, 0.0194, 0.2705], ["O", "2i", 0.0877, 0.751, 0.4564], ["O", "2i", 0.2147, 0.6626, 0.1329], ["O", "2i", 0.2349, 0.8208, 0.9198], ["O", "2i", 0.2759, 0.3556, 0.3752], ["O", "2i", 0.3328, 0.502, 0.8288], ["O", "2i", 0.3363, 0.2243, 0.9588], ["O", "2i", 0.34, 0.1806, 0.5675]], "relaxed_in": "r²SCAN+U (U = 2.5 eV on Fe)", "starting_structure": "a calculated one from the Materials Project"}, "values": {"mean_charges_e": {"Fe": 1.73, "P": 3.89, "O": -1.51}, "charges_of_unlike_sites_e": {"Fe1": 1.58, "Fe2": 1.99, "Fe3": 1.55, "O1": -1.51, "O2": -1.51, "O3": -1.51, "O4": -1.53, "O5": -1.54, "O6": -1.52, "O7": -1.51, "O8": -1.47}, "mean_basin_volumes_Å3": {"Fe": 9.6, "P": 2.8, "O": 15.1}}, "ground_state": {"method": "r²SCAN+U", "program": "our DFT code", "energy_above_hull_meV_per_atom": 20, "magnetic_order": "antiferromagnetic"}, "run_times": {"this_property": ["Our DFT code, r²SCAN+U single point with Bader charges (50 atoms, 72 k-points, spin-polarised): 3.0 min on 16 vCPUs (AMD EPYC)."]}}